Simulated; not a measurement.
{"series": "Exchange of hydroxide, oxide or water for C₂H₂O₄, to give M(VI) with 3 × oxalate, at a net charge of −1", "what_changes": "the element M", "about": "These values are gathered from the members' own records, and the series may have further members that aren't given here. A pair of members is compared in the methods that have both. The methods disagree on it if two put it in opposite orders, each by more than any stated margin, and it's otherwise too close to tell if one is within that margin. Signs are counted likewise. A percentage is null where the mean size is within the margin. Agreement between methods doesn't show that they're right.", "quantities": [{"quantity": "log₁₀ K of exchange, with 12 outer waters", "methods_and_checks": ["Single points in def2-TZVPD and SMD water, with any CCSD(T) in a local approximation (DLPNO) and near its basis limit, on B3LYP-D4's structures and vibrations of the lowest forms that a learned potential proposed, at 25 °C. Any CCSD(T) has ωB97M-V's outer waters. All methods share their arrangements, which scatter by about 6 kJ/mol a solute, so small differences between members may be chance. We found too few measured constants of this sort to check it. As a rough guide, this is the check of our binding constants. Against 553 binding constants that were measured, or follow from measured constants, ωB97M-V's values with 12 outer waters were 2.5 powers of ten off on average (50% of their mean size), with a mean error of +1.8."], "members": [{"member": "Mo", "note": "[MoO₂(C₂H₂O₄)(C₂O₄)(OH)]⁻ + C₂H₂O₄ ⇌ [MoO₂(C₂HO₄)(C₂H₂O₄)(C₂O₄)]⁻ + H₂O.", "ωB97M-V": -2.6, "PBE0-D3(BJ)": -3.7, "r²SCAN-D4": -3.4}, {"member": "W", "note": "[WO₂(C₂HO₄)(C₂O₄)(H₂O)]⁻ + C₂H₂O₄ ⇌ [WO(C₂HO₄)(C₂O₄)₂(H₂O)]⁻ + H₂O. Its record lists a doubt.", "ωB97M-V": -0.1, "PBE0-D3(BJ)": -0.6, "r²SCAN-D4": 1.0}], "agreement": {"margin": 0.5, "all methods": {"on_each_member's_sign": {"agree": 1, "disagree": 1}, "on_each_pair's_order": {"agree": 1, "disagree": 0}}, "PBE0-D3(BJ) against ωB97M-V": {"on_each_member's_sign": {"agree": 1, "disagree": 0, "too_close_to_tell": 1}, "on_each_pair's_order": {"agree": 1, "disagree": 0}, "mean_difference": -0.8, "mean_absolute_difference_as_percent_of_the_mean_size": 59.3, "mean_absolute_difference_in_changes_between_members_as_percent_of_their_mean_size": 24.0}, "r²SCAN-D4 against ωB97M-V": {"on_each_member's_sign": {"agree": 1, "disagree": 0, "too_close_to_tell": 1}, "on_each_pair's_order": {"agree": 1, "disagree": 0}, "mean_difference": 0.15, "mean_absolute_difference_as_percent_of_the_mean_size": 70.4, "mean_absolute_difference_in_changes_between_members_as_percent_of_their_mean_size": 76.0}}}, {"quantity": "log₁₀ K of exchange, with no outer waters", "methods_and_checks": ["Single points in def2-TZVPD and SMD water, with any CCSD(T) in a local approximation (DLPNO) and near its basis limit, on B3LYP-D4's structures and vibrations of the lowest forms that a learned potential proposed, at 25 °C. Each species' form was chosen by ωB97M-V, allowing for outer waters, and so needn't be its lowest without them, or in another method. We found too few measured constants of this sort to check it. As a rough guide, this is the check of our binding constants. Against 553 binding constants that were measured, or follow from measured constants, ωB97M-V's values with no outer waters were 9.3 powers of ten off on average (185% of their mean size), with a mean error of +9.3."], "members": [{"member": "Mo", "note": "[MoO₂(C₂H₂O₄)(C₂O₄)(OH)]⁻ + C₂H₂O₄ ⇌ [MoO₂(C₂HO₄)(C₂H₂O₄)(C₂O₄)]⁻ + H₂O.", "ωB97M-V": -2.5, "PBE0-D3(BJ)": -2.8, "r²SCAN-D4": -2.5, "LC-ωPBE-D3(BJ)": -2.6}, {"member": "W", "note": "[WO₂(C₂HO₄)(C₂O₄)(H₂O)]⁻ + C₂H₂O₄ ⇌ [WO(C₂HO₄)(C₂O₄)₂(H₂O)]⁻ + H₂O. Its record lists a doubt.", "ωB97M-V": -3.1, "PBE0-D3(BJ)": -4.3, "r²SCAN-D4": -2.4, "LC-ωPBE-D3(BJ)": -3.7}], "agreement": {"margin": 0.5, "all methods": {"on_each_member's_sign": {"agree": 2, "disagree": 0}, "on_each_pair's_order": {"agree": 0, "disagree": 0, "too_close_to_tell": 1}}, "PBE0-D3(BJ) against ωB97M-V": {"on_each_member's_sign": {"agree": 2, "disagree": 0}, "on_each_pair's_order": {"agree": 1, "disagree": 0}, "mean_difference": -0.75, "mean_absolute_difference_as_percent_of_the_mean_size": 26.8, "mean_absolute_difference_in_changes_between_members_as_percent_of_their_mean_size": 150.0}, "r²SCAN-D4 against ωB97M-V": {"on_each_member's_sign": {"agree": 2, "disagree": 0}, "on_each_pair's_order": {"agree": 0, "disagree": 0, "too_close_to_tell": 1}, "mean_difference": 0.35, "mean_absolute_difference_as_percent_of_the_mean_size": 12.5, "mean_absolute_difference_in_changes_between_members_as_percent_of_their_mean_size": 116.7}, "LC-ωPBE-D3(BJ) against ωB97M-V": {"on_each_member's_sign": {"agree": 2, "disagree": 0}, "on_each_pair's_order": {"agree": 1, "disagree": 0}, "mean_difference": -0.35, "mean_absolute_difference_as_percent_of_the_mean_size": 12.5, "mean_absolute_difference_in_changes_between_members_as_percent_of_their_mean_size": 83.3}}}, {"quantity": "the product's shortest bond from the centre to that ligand, in Å", "methods_and_checks": ["B3LYP-D4 in C-PCM water, with no outer waters. Each species' form was chosen by ωB97M-V, allowing for outer waters, and so needn't be its lowest without them, or in another method."], "members": [{"member": "Mo", "note": "In [MoO₂(C₂HO₄)(C₂H₂O₄)(C₂O₄)]⁻.", "B3LYP-D4": 1.993}, {"member": "W", "note": "In [WO(C₂HO₄)(C₂O₄)₂(H₂O)]⁻.", "B3LYP-D4": 2.036}]}]}